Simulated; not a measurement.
{"formula": "Sc2Co2Ge", "space_group": "C2/c", "property": "Bader charges", "method": {"name": "r²SCAN, with Bader's analysis of the density", "program": "our DFT code", "known_error": "In our tests on over 100 crystals, our DFT code's and VASP's mean charges of an element differed by 0.01 e in the median, and by about 0.3 e at most, in perchlorates, where our DFT code's match a calculation with all the electrons."}, "notes": ["A Bader charge is not an oxidation state: in a salt it's usually smaller, and in an alloy it also counts how the atoms share the space.", "Our own script averages the atoms' charges, and gives any maximum of the density on a bond between two like atoms of a non-metal or metalloid to those atoms.", "Electrons between the atoms, as in an electride, count as an atom's unless the density has a maximum there.", "The remaining notes are on the crystal's structure and ground state.", "r²SCAN puts the magnetic metals Cr, Fe and Co too low in energy beside many of their compounds, so one that has been made can seem unstable, most of all where that element is among its competing phases.", "r²SCAN can give a metal moments that are too large, or that the real one lacks, and can choose the wrong order."], "values": {"mean_charges_e": {"Sc": 1.51, "Co": -1.03, "Ge": -0.95}, "mean_basin_volumes_Å3": {"Sc": 11.2, "Co": 17.6, "Ge": 20.7}}, "structure": {"cell": {"a": 8.787, "b": 5.069, "c": 7.259, "beta": 104.4}, "sites": [["Sc", "8f", 0.1482, 0.1505, 0.1474], ["Co", "8f", 0.1402, 0.3564, 0.5018], ["Ge", "4e", 0, 0.6492, 0.25]], "relaxed_in": "r²SCAN", "starting_structure": "a calculated one from the Alexandria database"}, "ground_state": {"method": "r²SCAN", "program": "our DFT code", "energy_above_hull_meV_per_atom": 103, "magnetic_order": "antiferromagnetic"}, "run_times": {"this_property": ["Our DFT code, r²SCAN single point with Bader charges (10 atoms, 576 k-points, spin-polarised): 2.1 min on 16 vCPUs (AMD EPYC)."]}}